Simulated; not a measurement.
{"formula": "Y3AlVS7", "space_group": "P6_3", "property": "infrared spectrum", "method": {"name": "r²SCAN, from the harmonic vibrations at Γ and the Born charges, with those charges from Berry phases, and with the electronic permittivity in HSE06", "program": "dft", "known_error": "In our tests of r²SCAN on 200 measured infrared and Raman lines of 41 crystals, half of the frequencies were within 1.6% and nine in ten within 7%, soft ones worst, but no intensity was compared with a measurement; none of those tests was on a magnet."}, "notes": ["In our tests HSE06's electronic permittivity was 5% below the measured one in MnO, and 7 to 25% below PBEsol+U's in four oxides.", "By symmetry, the optical modes are 12E2, seen in Raman spectra alone; 11A + 11E1, seen in both Raman and infrared spectra; and 12B, seen in neither.", "Only a few kinds of bond are examined in naming a mode's motion, so it may also stretch others.", "The lines are at their harmonic, transverse frequencies. Stability away from Γ wasn't calculated. Intensities are areas, averaged over directions and for a mole of the formula as it's written. A relative one has the largest as 100, and is null where symmetry forbids the line. Brackets give the direction of the field that is absorbed. Only the main shares of the kinetic energy are given.", "The remaining notes are on the crystal's structure and ground state.", "r²SCAN can choose the wrong magnetic order, or give one to a crystal that really has none."], "caution": "The crystal's structure or ground state is in some doubt; see the notes after the results.", "values": {"infrared_active_lines": 22, "strongest_line_cm-1": 259, "its_intensity_km_per_mol": 1131, "total_intensity_km_per_mol": 5717, "highest_polar_longitudinal_frequency_cm-1": 501, "lines": [{"frequency_cm-1": 64, "symmetry": "A (∥ c)", "relative_intensity": 0, "raman_active": true, "kinetic_energy": "Y 82%, S 17%"}, {"frequency_cm-1": 89, "symmetry": "B", "relative_intensity": null, "raman_active": false, "kinetic_energy": "Y 90%"}, {"frequency_cm-1": 90, "symmetry": "E2", "relative_intensity": null, "raman_active": true, "kinetic_energy": "Y 78%, S 21%"}, {"frequency_cm-1": 104, "symmetry": "E1 (⊥ c)", "relative_intensity": 2, "raman_active": true, "kinetic_energy": "Y 88%"}, {"frequency_cm-1": 113, "symmetry": "B", "relative_intensity": null, "raman_active": false, "kinetic_energy": "Y 64%, S 25%"}, {"frequency_cm-1": 113, "symmetry": "E2", "relative_intensity": null, "raman_active": true, "kinetic_energy": "Y 76%, S 20%"}, {"frequency_cm-1": 115, "symmetry": "A (∥ c)", "relative_intensity": 9, "raman_active": true, "kinetic_energy": "S 51%, V 32%"}, {"frequency_cm-1": 117, "symmetry": "E1 (⊥ c)", "relative_intensity": 19, "raman_active": true, "kinetic_energy": "Y 71%"}, {"frequency_cm-1": 122, "symmetry": "E2", "relative_intensity": null, "raman_active": true, "kinetic_energy": "Y 73%, S 21%"}, {"frequency_cm-1": 138, "symmetry": "E1 (⊥ c)", "relative_intensity": 2, "raman_active": true, "kinetic_energy": "S 50%, V 22%, Al 18%"}, {"frequency_cm-1": 157, "symmetry": "E2", "relative_intensity": null, "raman_active": true, "kinetic_energy": "S 50%, Al 26%, Y 23%"}, {"frequency_cm-1": 165, "symmetry": "E1 (⊥ c)", "relative_intensity": 68, "raman_active": true, "kinetic_energy": "Y 50%, S 36%"}, {"frequency_cm-1": 165, "symmetry": "B", "relative_intensity": null, "raman_active": false, "kinetic_energy": "Y 68%, S 31%"}, {"frequency_cm-1": 176, "symmetry": "A (∥ c)", "relative_intensity": 25, "raman_active": true, "kinetic_energy": "S 71%, Y 23%"}, {"frequency_cm-1": 178, "symmetry": "E2", "relative_intensity": null, "raman_active": true, "kinetic_energy": "V 52%, S 45%"}, {"frequency_cm-1": 178, "symmetry": "B", "relative_intensity": null, "raman_active": false, "kinetic_energy": "S 57%, V 37%"}, {"frequency_cm-1": 182, "symmetry": "B", "relative_intensity": null, "raman_active": false, "kinetic_energy": "S 56%, Y 25%, V 18%"}, {"frequency_cm-1": 191, "symmetry": "A (∥ c)", "relative_intensity": 20, "raman_active": true, "kinetic_energy": "S 62%, Y 29%"}, {"frequency_cm-1": 200, "symmetry": "A (∥ c)", "relative_intensity": 7, "raman_active": true, "kinetic_energy": "Y 55%, S 39%"}, {"frequency_cm-1": 210, "symmetry": "E2", "relative_intensity": null, "raman_active": true, "kinetic_energy": "S 75%, Y 22%"}, {"frequency_cm-1": 219, "symmetry": "E1 (⊥ c)", "relative_intensity": 8, "raman_active": true, "kinetic_energy": "S 86%"}, {"frequency_cm-1": 227, "symmetry": "B", "relative_intensity": null, "raman_active": false, "kinetic_energy": "S 50%, Y 34%"}, {"frequency_cm-1": 231, "symmetry": "A (∥ c)", "relative_intensity": 0, "raman_active": true, "kinetic_energy": "S 59%, Y 41%"}, {"frequency_cm-1": 236, "symmetry": "E1 (⊥ c)", "relative_intensity": 47, "raman_active": true, "kinetic_energy": "S 91%"}, {"frequency_cm-1": 237, "symmetry": "E2", "relative_intensity": null, "raman_active": true, "kinetic_energy": "S 95%"}, {"frequency_cm-1": 240, "symmetry": "B", "relative_intensity": null, "raman_active": false, "kinetic_energy": "S 92%"}, {"frequency_cm-1": 244, "symmetry": "E1 (⊥ c)", "relative_intensity": 8, "raman_active": true, "kinetic_energy": "S 93%"}, {"frequency_cm-1": 245, "symmetry": "E2", "relative_intensity": null, "raman_active": true, "kinetic_energy": "S 83%"}, {"frequency_cm-1": 253, "symmetry": "E2", "relative_intensity": null, "raman_active": true, "kinetic_energy": "S 74%, V 17%"}, {"frequency_cm-1": 259, "symmetry": "E1 (⊥ c)", "relative_intensity": 100, "raman_active": true, "kinetic_energy": "S 75%"}, {"frequency_cm-1": 269, "symmetry": "A (∥ c)", "relative_intensity": 31, "raman_active": true, "kinetic_energy": "S 70%, V 17%"}, {"frequency_cm-1": 276, "symmetry": "E2", "relative_intensity": null, "raman_active": true, "kinetic_energy": "S 90%"}, {"frequency_cm-1": 277, "symmetry": "B", "relative_intensity": null, "raman_active": false, "kinetic_energy": "S 84%"}, {"frequency_cm-1": 278, "symmetry": "E1 (⊥ c)", "relative_intensity": 16, "raman_active": true, "kinetic_energy": "S 91%"}, {"frequency_cm-1": 279, "symmetry": "A (∥ c)", "relative_intensity": 3, "raman_active": true, "kinetic_energy": "S 64%, V 27%"}, {"frequency_cm-1": 299, "symmetry": "E2", "relative_intensity": null, "raman_active": true, "kinetic_energy": "S 83%"}, {"frequency_cm-1": 299, "symmetry": "B", "relative_intensity": null, "raman_active": false, "kinetic_energy": "S 71%, V 25%"}, {"frequency_cm-1": 310, "symmetry": "A (∥ c)", "relative_intensity": 29, "raman_active": true, "kinetic_energy": "S 88%"}, {"frequency_cm-1": 314, "symmetry": "B", "relative_intensity": null, "raman_active": false, "kinetic_energy": "S 89%"}, {"frequency_cm-1": 316, "symmetry": "E1 (⊥ c)", "relative_intensity": 1, "raman_active": true, "kinetic_energy": "S 69%, V 28%"}, {"frequency_cm-1": 365, "symmetry": "A (∥ c)", "relative_intensity": 3, "raman_active": true, "kinetic_energy": "S 99%"}, {"frequency_cm-1": 369, "symmetry": "B", "relative_intensity": null, "raman_active": false, "kinetic_energy": "S 97%"}, {"frequency_cm-1": 442, "symmetry": "E1 (⊥ c)", "relative_intensity": 65, "raman_active": true, "kinetic_energy": "Al 56%, S 44%", "motion": "stretches Al–S"}, {"frequency_cm-1": 458, "symmetry": "E2", "relative_intensity": null, "raman_active": true, "kinetic_energy": "Al 56%, S 43%", "motion": "stretches Al–S"}, {"frequency_cm-1": 479, "symmetry": "A (∥ c)", "relative_intensity": 44, "raman_active": true, "kinetic_energy": "Al 60%, S 40%", "motion": "stretches Al–S"}, {"frequency_cm-1": 484, "symmetry": "B", "relative_intensity": null, "raman_active": false, "kinetic_energy": "Al 62%, S 38%", "motion": "stretches Al–S"}]}, "structure": {"cell": {"a": 9.629, "c": 6.156}, "sites": [["Y", "6c", 0.1535, 0.3789, 0], ["Al", "2b", "1/3", "2/3", 0.4254], ["V", "2a", 0, 0, 0.3406], ["S", "2b", "1/3", "2/3", 0.788], ["S", "6c", 0.0919, 0.5712, 0.2707], ["S", "6c", 0.1029, 0.2365, 0.5932]], "relaxed_in": "r²SCAN", "starting_structure": "a guess, made by putting other elements into another crystal's structure, and relaxing or resizing it with learned potentials"}, "ground_state": {"method": "r²SCAN", "program": "dft", "energy_above_hull_meV_per_atom": 0, "magnetic_order": "antiferromagnetic"}, "notes_on_the_results": {"notes": ["The Born charges, as means over directions and each element's atoms, are 4.06 for Y, 2.61 for Al, 0.72 for V and −2.21 for S. A line's dipole needn't follow from the mean Born charges, since their principal values run from 3.24 to 5.18 for Y, from 0.29 to 1.56 for V and from −2.82 to −1.62 for S.", "The remaining notes are on the crystal's structure and ground state.", "Without a U, the gap in r²SCAN of a compound with moments on an open d shell can be several times too narrow."]}, "run_times": {"this_property": ["r²SCAN finite-difference Γ-point phonons with their ground state (24 atoms, 80 k-points, spin-polarised): 47 min on 16 vCPUs (Intel Xeon).", "r²SCAN single point with Berry-phase polarisation, 25 runs (24 atoms, 96 k-points, spin-polarised): 14 s to 1.9 min each on 16 vCPUs, summing to 26 min.", "HSE06 single point (24 atoms, 36 k-points, spin-polarised): 2.8 min on 16 vCPUs (Intel Xeon).", "HSE06 DFPT permittivity and Born charges with their ground state (24 atoms, 36 k-points, further k-points of its own for the field's response, spin-polarised): 22 min on 32 vCPUs (Intel Xeon).", "Together these used 32 vCPU-hours."]}}